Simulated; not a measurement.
{"property": "formation energy and charge levels of a defect in a 2D semiconductor or insulator", "host": "monolayer InSe (GaSe type)", "formula": "InSe", "defect": "Sb on a site of In", "symbol": "Sb_In", "series": ["Atoms on a site of In, in monolayer InSe, with what is put in changing", "Monolayers with Sb on the site of a cation, with the host changing"], "method": "Plane-wave PAW DFT in our DFT code, on a free-standing monolayer that repeats only in its plane, with no symmetry and no vibrations. r²SCAN+rVV10 made 78 rough relaxations in a cell of 36 sites at one k-point, from different sites, remade bonds, random moves and net spins, and from the lowest neutral shapes among 120 relaxations in the learned potential PET-MAD and in another. r²SCAN+rVV10 relaxed the lowest few at each charge in the main cell of 144 sites at Γ, and HSE06, which has no dispersion here, relaxed the lowest few of those, and each charge's shape at the next. r²SCAN+rVV10 also tried HSE06's lowest. rev-vdW-DF2 relaxed only r²SCAN+rVV10's lowest, or failing that HSE06's. Each of these three functionals has its own lattice, which is held. Forces were brought under 0.025 eV/Å. The charges from −2 to +2 were tried. The screened hybrid is a single point on HSE06's structure. It is r²SCAN with a share of exact exchange that follows the sheet's calculated screening, from 14% at short range to 100% at long range. Spin–orbit coupling is only in the values that name it, which are single points with any moment along the normal. Each listed charge's lowest state in the main cell was tested by our DFT code's search for lower electronic states. A charged cell is corrected to a lone defect by our own form of the dielectric-slab correction (after Komsa and others, Phys. Rev. X 4, 031044), with r²SCAN+rVV10's static polarisabilities and the far atoms' potentials.", "lab_check_and_known_error": "This kind missed its lab check for levels, sites and ionisation energies, and passed it for the type of doping. The levels were measured by tunnelling in Mo and W dichalcogenides on substrates, while these sheets are free, and are themselves uncertain by 0.1 to 0.35 eV. With spin–orbit shifts added, HSE06's one-electron levels missed 21 measured depths by 0.30 eV on average (14% of the gap, against a mark of 10%), mostly by being shallower, and ordered 87% of clearly different pairs rightly. Its charge transition levels missed 12 by 0.29 eV (15%), the screened hybrid's by 0.27 (14%), and both ordered only 55% rightly. HSE06 had the measured type of doping in 24 of 26 cases, and the site, shape or spin in 10 of 14, some of them measured on thicker crystals, and two hosts' ionisation energies missed by 3% on average. Before doubtful measurements were set aside those were 25 of 29, 10 of 15 and, for three hosts, 6%. No formation energy was checked against a measurement. In r²SCAN+rVV10, and mostly in Mo and W dichalcogenides, a cell about twice as large moved formation energies and levels by 0.02 eV on average (under 1% of the mean energy or gap), though a shallow carrier's can move by 0.2. In that functional VASP repeated 49 formation energies to 0.02 eV on average (0.7% of their mean size), and 99 levels to under 0.01 eV (0.3% of the gap). In 59 cases from across this kind, a search with three times the starts found an HSE06 state that was over 0.1 eV lower (4% of a typical gap) at 10 of 195 charges, by up to 0.85 eV, though at none in a Mo or W dichalcogenide.", "definitions": "A defect counts as named while its guests stay near their sites and no other atom leaves its own by most of a bond. Other defects of the same atoms, such as swaps, weren't searched in full. Charge transition levels are thermodynamic, between the lowest shapes and spins found at each charge, and include the weakly screened energy of charging a sheet in vacuum. Of the band gaps, only the screened hybrid's and G₀W₀'s have that energy too, so a level just beyond another method's edge (a negative depth) can be inside a free sheet's gap. The screened hybrid's depths can be a few tenths of an eV too large, as its gap is mostly wider than G₀W₀'s and lacks spin–orbit coupling. A substrate or a dielectric would narrow the gap, and make donors and acceptors shallower. A carrier spreads over the cell if its mean weight on the outer half of the atoms is over 60% of that on all. A charge that is only such a carrier isn't counted, and a method that doesn't hold a charge has no value for its levels. A defect that is positive at mid-gap acts as a donor, and one that is negative as an acceptor, while a neutral one may still be a deep trap. There two charges are given where a level lies within 0.1 eV, and a neutral defect's spread carrier counts as given up. The screening length is 2π times the in-plane polarisability. One-electron levels are Kohn–Sham eigenvalues above that method's valence band, aligned by the far atoms with no charge correction. They're among the ten bands on either side of the last filled one, less those that spread over the cell. Without spin or spin–orbit coupling each holds two electrons. HSE06's solid reservoirs have r²SCAN+rVV10's cells, which are scaled to its own minimum unless they hold layers, chains or molecules. In a limit that is rich in one of the host's elements, the monolayer sets the other's, and no further compound is considered. A method in which the monolayer is unstable against its elements has no such limits. Heights count from the bent sheet, and nearest atoms are in Å from the defect's middle, with z along the normal. Moments are Hirshfeld's. A small v is a vacancy.", "notes": ["Sb_In(0) ended with another shape in rev-vdW-DF2 than it started with."], "host_values": {"lattice_constants_Å": {"HSE06": [4.039], "r²SCAN+rVV10": [4.007], "rev-vdW-DF2": [4.049]}, "bonds_in_HSE06_Å": {"In–Se": [2.65], "In–In": [2.8]}, "band_gap_eV": {"HSE06": 2.27, "screened hybrid": 3.18, "r²SCAN+rVV10": 2.07, "rev-vdW-DF2": 1.46, "r²SCAN+rVV10 with spin–orbit coupling": 2.05, "G₀W₀ from r²SCAN, on HSE06's structure": 3.02}, "valence_band_from_the_vacuum_eV": {"HSE06": -6.43, "screened hybrid": -6.95, "r²SCAN+rVV10": -6.27, "rev-vdW-DF2": -6.16, "r²SCAN+rVV10 with spin–orbit coupling": -6.24}, "static_screening_length_in_r²SCAN+rVV10_Å": 40.1, "carriers_trapped_by_the_perfect_sheet": {"about": "In the same cells and methods, the sheet with no defect was searched for a pair of holes or of electrons that traps itself, from joined atoms and broken bonds, and in HSE06 for a single carrier, from a few distortions. A positive depth means that they are lower trapped than in the band, and a negative one that the state is metastable. No barrier to trapping was calculated, and none of this was checked against a measurement.", "states": [{"carriers": "a hole", "structure_in_HSE06": "No bond is made or broken. The largest moment is 0.09 μB, on Se.", "transition": "(+1/0)", "above_the_valence_band_eV": {"HSE06": -0.24, "screened hybrid": 0.2}}, {"carriers": "two holes", "structure_in_HSE06": "One In lies 1.09 Å outwards from a site of In, with 3 Se at 2.52 Å. One In lies 1.09 Å outwards from a site of In, with 3 Se at 2.52 Å. Those two sites are 2.80 Å apart, one above the other.", "transition": "(+2/0)", "above_the_valence_band_eV": {"HSE06": -0.41, "screened hybrid": -0.05, "r²SCAN+rVV10": -0.74}}]}, "formation_energy_eV_per_formula_unit": {"HSE06": -1.29, "r²SCAN+rVV10": -1.2, "rev-vdW-DF2": -0.89}}, "formation_energy_when_neutral_eV": {"from solid Sb (R-3m) and solid In (I4/mmm)": {"HSE06": 2.16, "r²SCAN+rVV10": 2.22, "rev-vdW-DF2": 1.73}, "on the two limits": "They are lower bounds, since a guest's own compounds with the host's elements may form first, which can raise them by several eV.", "In-rich, with Sb from solid Sb (R-3m)": {"HSE06": 2.16, "r²SCAN+rVV10": 2.22, "rev-vdW-DF2": 1.73}, "Se-rich, with Sb from solid Sb (R-3m)": {"HSE06": 0.87, "r²SCAN+rVV10": 1.02, "rev-vdW-DF2": 0.85}}, "charge_with_the_Fermi_level_at_mid_gap": {"HSE06": "0", "screened hybrid": "0", "r²SCAN+rVV10": "0", "rev-vdW-DF2": "0"}, "charges_stable_within_the_gap": {"HSE06": [2, 1, 0], "screened hybrid": [2, 1, 0, -1]}, "charge_transition_levels": [{"transition": "(+2/+1)", "from_the_vacuum_eV": {"HSE06": -6.1, "screened hybrid": -6.22, "r²SCAN+rVV10": -6.2, "rev-vdW-DF2": -6.3, "r²SCAN+rVV10 with spin–orbit coupling": -6.2}, "above_the_valence_band_eV": {"HSE06": 0.33, "screened hybrid": 0.72, "r²SCAN+rVV10": 0.07, "rev-vdW-DF2": -0.14, "r²SCAN+rVV10 with spin–orbit coupling": 0.04}, "below_the_conduction_band_eV": {"HSE06": 1.94, "screened hybrid": 2.46, "r²SCAN+rVV10": 2.01, "rev-vdW-DF2": 1.61, "r²SCAN+rVV10 with spin–orbit coupling": 2.01}}, {"transition": "(+1/0)", "from_the_vacuum_eV": {"HSE06": -5.61, "screened hybrid": -5.66, "r²SCAN+rVV10": -5.6, "rev-vdW-DF2": -5.73, "r²SCAN+rVV10 with spin–orbit coupling": -5.6}, "above_the_valence_band_eV": {"HSE06": 0.83, "screened hybrid": 1.29, "r²SCAN+rVV10": 0.67, "rev-vdW-DF2": 0.43, "r²SCAN+rVV10 with spin–orbit coupling": 0.64}, "below_the_conduction_band_eV": {"HSE06": 1.44, "screened hybrid": 1.89, "r²SCAN+rVV10": 1.4, "rev-vdW-DF2": 1.04, "r²SCAN+rVV10 with spin–orbit coupling": 1.41}}, {"transition": "(0/-1)", "from_the_vacuum_eV": {"HSE06": -4.1, "screened hybrid": -4.2, "r²SCAN+rVV10": -4.17, "r²SCAN+rVV10 with spin–orbit coupling": -4.17}, "above_the_valence_band_eV": {"HSE06": 2.34, "screened hybrid": 2.74, "r²SCAN+rVV10": 2.1, "r²SCAN+rVV10 with spin–orbit coupling": 2.07}, "below_the_conduction_band_eV": {"HSE06": -0.07, "screened hybrid": 0.43, "r²SCAN+rVV10": -0.03, "r²SCAN+rVV10 with spin–orbit coupling": -0.02}}, {"transition": "(-1/-2)", "from_the_vacuum_eV": {"HSE06": -3.58, "screened hybrid": -3.6, "r²SCAN+rVV10": -3.55, "r²SCAN+rVV10 with spin–orbit coupling": -3.55}, "above_the_valence_band_eV": {"HSE06": 2.86, "screened hybrid": 3.34, "r²SCAN+rVV10": 2.72, "r²SCAN+rVV10 with spin–orbit coupling": 2.69}, "below_the_conduction_band_eV": {"HSE06": -0.59, "screened hybrid": -0.16, "r²SCAN+rVV10": -0.65, "r²SCAN+rVV10 with spin–orbit coupling": -0.64}}], "agreement_of_the_methods": "HSE06, r²SCAN+rVV10 and rev-vdW-DF2 agree on the sign of the formation energy from the elements, and span 0.49 eV, or 22% of the largest. HSE06, screened hybrid, r²SCAN+rVV10 and rev-vdW-DF2 agree on its charge at mid-gap. From the vacuum, the 4 functionals' (+2/+1) levels span 0.20 eV, or 9% of HSE06's gap. From the vacuum, the 4 functionals' (+1/0) levels span 0.13 eV, or 6% of HSE06's gap. From the vacuum, the 3 functionals' (0/-1) levels span 0.10 eV, or 4% of HSE06's gap. From the vacuum, the 3 functionals' (-1/-2) levels span 0.05 eV, or 2% of HSE06's gap.", "states": [{"charge": 2, "method": "HSE06", "net_spin_μB": 0, "structure": "One Sb lies 0.11 Å inwards from a site of In, with 3 Se at 2.56 Å and 1 In at 3.21 Å.", "Bader_charges_e": ["Sb +0.81"], "one_electron_levels_in_the_gap_eV": {"HSE06": ["1.71: empty, 58% on Se, 29% on In, 13% on Sb"], "r²SCAN+rVV10 with spin–orbit coupling": ["1.29 (×2): empty", "1.76 (×2): empty", "1.88 (×2): empty"]}, "charge_correction_eV": 2.72, "nearest_atoms": ["Sb 0.00 0.00 1.17", "Se 0.00 2.21 2.46", "Se 1.92 -1.11 2.45", "Se -1.92 -1.11 2.45", "In 0.00 0.00 -2.05"]}, {"charge": 1, "method": "HSE06", "net_spin_μB": 1, "structure": "One Sb lies 0.12 Å sideways from a site of In, with 3 Se at 2.59 (×2) and 2.82 Å and 1 In at 3.03 Å.", "largest_moments_μB": ["Se 0.33", "In 0.17", "Sb 0.16", "Se 0.07", "Se 0.07"], "Bader_charges_e": ["Sb +0.69"], "one_electron_levels_in_the_gap_eV": {"HSE06": ["0.70: up, filled, 57% on Se, 23% on In, 20% on Sb", "1.60: down, empty, 59% on Se, 26% on In, 15% on Sb"], "r²SCAN+rVV10 with spin–orbit coupling": ["0.62: filled", "1.24: empty", "1.88: empty", "1.96: empty", "1.99: empty", "2.03: empty"]}, "charge_correction_eV": 0.68, "nearest_atoms": ["Sb 0.00 0.00 1.37", "Se -1.95 -1.28 2.50", "Se 1.94 -1.29 2.50", "Se -0.01 2.40 2.85", "In -0.01 -0.27 -1.65", "In 2.02 3.45 1.48", "In -2.04 3.45 1.48", "In 4.07 -0.06 1.33", "In -4.09 -0.05 1.33"], "next_states_found": [{"higher_by_eV": {"HSE06": 0.03}, "net_spin_μB": 1, "structure": "One Sb lies 0.15 Å outwards from a site of In, with 3 Se at 2.65 Å and 1 In at 3.10 Å."}]}, {"charge": 0, "method": "HSE06", "net_spin_μB": 0, "structure": "One Sb lies 0.08 Å inwards and 0.13 Å sideways from a site of In, with 2 Se at 2.60 Å and 1 In at 2.89 Å. From it, that site's other neighbours are 1 Se at 3.35 Å. The sheet bends by 0.3 Å across the cell.", "Bader_charges_e": ["Sb +0.58"], "one_electron_levels_in_the_gap_eV": {"HSE06": ["0.07: filled, 66% on Se, 33% on In", "0.67: filled, 64% on Se, 18% on In, 17% on Sb"], "r²SCAN+rVV10 with spin–orbit coupling": ["0.06 (×2): filled", "0.72 (×2): filled"]}, "nearest_atoms": ["Sb 0.00 0.00 1.35", "Se -1.92 -1.35 2.47", "Se 1.92 -1.35 2.47", "In 0.00 -0.43 -1.51", "Se 0.00 2.71 3.32", "In 1.89 3.42 1.74", "In -1.90 3.42 1.73", "In 4.04 -0.08 1.35", "In -4.04 -0.08 1.35", "In -2.00 -3.70 1.20", "In 2.00 -3.71 1.20"]}, {"charge": -1, "method": "HSE06", "net_spin_μB": 1, "structure": "One Sb lies 0.27 Å inwards and 0.48 Å sideways from a site of In, with 1 Se at 2.62 Å and 1 In at 2.81 Å. From it, that site's other neighbours are 2 Se at 3.11 and 3.33 Å. The sheet bends by 0.3 Å across the cell.", "largest_moments_μB": ["Sb 0.46", "Se 0.23"], "Bader_charges_e": ["Sb +0.28"], "one_electron_levels_in_the_gap_eV": {"HSE06": ["0.09 (×2): up, filled, 66% on Se, 34% on In", "0.79: up, filled, 63% on Se, 20% on In, 17% on Sb", "1.35: up, filled, 41% on Se, 40% on Sb, 19% on In", "0.03: down, filled, 66% on Se, 34% on In", "0.11 (×2): down, filled, 66% on Se, 34% on In", "0.87: down, filled, 61% on Se, 21% on In, 18% on Sb"], "r²SCAN+rVV10 with spin–orbit coupling": ["0.03: filled", "0.10 (×4): filled", "0.85: filled", "0.90: filled", "1.35: filled"]}, "charge_correction_eV": 0.68, "nearest_atoms": ["Sb 0.00 0.00 1.18", "Se -2.19 -0.62 2.48", "Se -0.25 2.72 2.67", "In -0.44 0.48 -1.56", "Se 2.33 -1.00 3.36", "In 1.91 -2.93 1.70", "In -2.17 -3.03 1.34", "In 3.82 0.32 1.74", "In 1.76 3.86 1.49", "In -2.14 3.90 1.36", "In -4.24 0.49 1.21"]}, {"charge": -2, "method": "HSE06", "net_spin_μB": 0, "structure": "One Sb lies 0.34 Å inwards and 0.59 Å sideways from a site of In, with 1 Se at 2.63 Å and 2 In at 2.77 and 3.10 Å. From it, that site's other neighbours are 2 Se at 3.44 and 3.78 Å. The sheet bends by 0.2 Å across the cell.", "Bader_charges_e": ["Sb -0.02"], "one_electron_levels_in_the_gap_eV": {"HSE06": ["0.04 (×2): filled, 66% on Se, 34% on In", "0.07: filled, 65% on Se, 34% on In", "0.16 (×2): filled, 66% on Se, 31% on In", "0.25: filled, 79% on Se, 18% on In", "0.97: filled, 63% on Se, 20% on In, 16% on Sb", "1.38: filled, 40% on Sb, 37% on Se, 24% on In"], "r²SCAN+rVV10 with spin–orbit coupling": ["0.06 (×6): filled", "0.15 (×2): filled", "0.19 (×2): filled", "0.39 (×2): filled", "1.03 (×2): filled", "1.39 (×2): filled"]}, "charge_correction_eV": 2.74, "nearest_atoms": ["Sb 0.00 0.00 1.11", "Se -2.20 -0.53 2.46", "In -0.47 0.40 -1.59", "In 1.60 -2.62 1.57", "Se -0.36 3.15 3.15", "Se 2.33 -0.97 3.44", "In -2.26 -2.90 1.31", "In 3.69 0.41 1.79", "In 1.57 3.91 1.68", "In -2.16 3.99 1.57", "In -4.26 0.58 1.25"]}], "lowest_neutral_shapes_of_the_search": [{"method": "r²SCAN+rVV10, roughly, in the small cell", "above_the_lowest_eV": 0.0, "net_spin_μB": 0, "structure": "One Sb lies 0.11 Å inwards and 0.36 Å sideways from a site of In, with 2 Se at 2.61 and 2.63 Å and 1 In at 2.89 Å. From it, that site's other neighbours are 1 Se at 3.14 Å."}, {"method": "r²SCAN+rVV10, roughly, in the small cell", "above_the_lowest_eV": 0.03, "net_spin_μB": 0, "structure": "One Sb lies 0.06 Å outwards and 0.47 Å sideways from a site of In, with 3 Se at 2.66, 2.71 and 2.86 Å and 1 In at 2.95 Å."}, {"method": "r²SCAN+rVV10, roughly, in the small cell", "above_the_lowest_eV": 0.3, "net_spin_μB": 0, "structure": "One Sb lies 0.59 Å inwards and 1.19 Å sideways from a site of In, with 2 Se at 2.60 Å and 3 In at 2.80, 3.29 and 3.33 Å. From it, that site's other neighbours are 1 Se at 3.74 Å."}], "run_times": ["r²SCAN+rVV10 single point in our DFT code (36 atoms): 12 s on 4 vCPUs (AMD EPYC).", "r²SCAN+rVV10 rough relaxations of the search, up to eight in turn, in our DFT code, 17 runs (36 atoms): 37 to 847 s each on 4 vCPUs (AMD EPYC, Intel Xeon).", "relaxations with a learned potential, and not DFT (36 atoms): 8 s on one shared H100.", "relaxations with the learned potential PET-MAD, and not DFT (36 atoms): 60 s on 16 vCPUs (Intel Xeon).", "r²SCAN+rVV10 single point in our DFT code, 7 runs (144 atoms): 79 to 191 s each on 16 vCPUs (AMD EPYC, Intel Xeon).", "r²SCAN+rVV10 relaxation in our DFT code, 9 runs (144 atoms): 114 to 1,003 s each on 16 vCPUs (AMD EPYC, Intel Xeon).", "HSE06 single point in our DFT code (144 atoms): 15 s on one H200.", "HSE06 relaxation in our DFT code, 6 runs (144 atoms): 16 to 31 s each on one H100.", "HSE06 relaxation in our DFT code, 8 runs (144 atoms): 16 to 42 s each on one H200.", "HSE06 relaxation in our DFT code, 4 runs (144 atoms): 771 to 1,245 s each on 16 vCPUs (AMD EPYC, Intel Xeon).", "HSE06 search for a lower electronic state in our DFT code, 3 runs (144 atoms): 44 to 55 s each on one H200.", "r²SCAN+rVV10 search for a lower electronic state in our DFT code, 5 runs (144 atoms): 263 to 836 s each on 16 vCPUs (AMD EPYC, Intel Xeon).", "screened hybrid single point in our DFT code (144 atoms): 53 s on one H200.", "screened hybrid single point with a search for a lower electronic state in our DFT code, 4 runs (144 atoms): 68 to 173 s each on one H200.", "rev-vdW-DF2 single point in our DFT code (144 atoms): 48 s on 16 vCPUs (AMD EPYC).", "rev-vdW-DF2 relaxation with a search for a lower electronic state in our DFT code, 5 runs (144 atoms): 181 to 713 s each on 16 vCPUs (AMD EPYC).", "r²SCAN+rVV10 spin–orbit single point in our DFT code (144 atoms): 18 s on one H200.", "r²SCAN+rVV10 spin–orbit single point with a search for a lower electronic state in our DFT code, 3 runs (144 atoms): 17 to 51 s each on one H100.", "HSE06 search for a lower electronic state in our DFT code, in which at least one calculation stopped for want of memory (144 atoms): 1,259 s on 16 vCPUs (Intel Xeon).", "HSE06 search for a lower electronic state in our DFT code (144 atoms): 2,482 s on 60 vCPUs (Intel Xeon).", "HSE06 search for a lower electronic state in our DFT code (144 atoms): 46 s on one H100.", "r²SCAN+rVV10 spin–orbit single point with a search for a lower electronic state in our DFT code (144 atoms): 44 s on one H200.", "HSE06 search for a lower electronic state in our DFT code (144 atoms): 2,921 s on 32 vCPUs (Intel Xeon).", "screened hybrid single point with a search for a lower electronic state in our DFT code (144 atoms): 2,412 s on 32 vCPUs (AMD EPYC).", "r²SCAN+rVV10 spin–orbit single point with a search for a lower electronic state in our DFT code (144 atoms): 286 s on 32 vCPUs (Intel Xeon)."]}